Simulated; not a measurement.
{"formula": "TaTeO5", "space_group": "P1", "property": "large polarons", "method": {"name": "r²SCAN, by Fröhlich's model and Feynman's solution of it, from the band masses, the Born charges and the vibrations at Γ", "program": "dft", "known_error": "In our tests on six simple semiconductors and halides, the electrons' coupling lay within 20% of the value that follows from measurements in five (listed by Devreese, arXiv:cond-mat/0004497) and was half of it in CuCl (whose measured phonon we took from memory), and holes, edges of d or f bands and compounds of Pb, Bi or Po weren't tested."}, "notes": ["Spin–orbit coupling is left out. Where an edge is made of the levels of Ta or Te, other than s levels, it can change that carrier's mass severalfold, and the other values change with the mass.", "Masses are in electron masses, at the polar phonons' energy from each band edge, and α is the Fröhlich coupling. The model leaves out short-range forces, which can trap a carrier whatever its α.", "Here k is in the reciprocal vectors of the cell that is given.", "The remaining notes are on the crystal's structure and ground state.", "The gap in r²SCAN is typically 20 to 30% too narrow, by our tests."], "structure": {"cell": {"a": 4.83, "b": 5.51, "c": 7.335, "alpha": 69.7, "beta": 73.77, "gamma": 76.38}, "sites": [["Ta", "1a", 0, 0, 0], ["Ta", "1a", 0.0314, 1.002, 0.5026], ["Te", "1a", 0.4866, 0.5218, 0.7205], ["Te", "1a", 0.5301, 0.506, 0.2197], ["O", "1a", 0.1669, 0.6626, 0.1496], ["O", "1a", 0.1944, 0.8272, 0.7694], ["O", "1a", 0.206, 0.2958, 0.8259], ["O", "1a", 0.3372, 0.2081, 0.3904], ["O", "1a", 0.3469, 0.6736, 0.4727], ["O", "1a", 0.6279, 0.3913, 0.9635], ["O", "1a", 0.6537, 0.8955, 0.0303], ["O", "1a", 0.7609, 0.7517, 0.6135], ["O", "1a", 0.7664, 0.2618, 0.6134], ["O", "1a", 0.9585, 0.0853, 0.2426]], "relaxed_in": "r²SCAN", "starting_structure": "a calculated one from the Alexandria database"}, "values": {"electron_frohlich_coupling": 2.27, "electron_polaron_binding_meV": 167, "electron_polaron_mass_m_e": 1.8, "hole_frohlich_coupling": 3.59, "hole_polaron_binding_meV": 269, "hole_polaron_mass_m_e": null, "mean_longitudinal_polar_phonon_meV": 72}, "ground_state": {"method": "r²SCAN", "program": "dft", "energy_above_hull_meV_per_atom": 64, "magnetic_order": "none"}, "notes_on_the_results": {"notes": ["ε∞ is 5.14 and ε₀ is 31.2, and 1/ε∞ − 1/ε₀, as a mean over directions, is 0.161. The longitudinal polar modes that screen most lie between 35 and 113 meV. One mean stands for them only roughly.", "Electrons, at a point near k = (0.44, 0.37, 0.66): the conductivity mass is 1.1, and α uses ⟨√m⟩² = 0.97. Summed over the polar modes, α is 2.27, and with a mean phonon of 71 meV the length √(ħ/2mω) is 7.4 Å. The polaron is bound by 167 meV, and its mass is 1.8. Another valley at a point near k = (0.14, 0.09, −0.41), 0.09 eV further from the gap, is left out.", "Holes, at a point near k = (0.45, 0.39, 0.65): the conductivity mass is 2.4, and α uses ⟨√m⟩² = 2.4. Summed over the polar modes, α is 3.59, and with a mean phonon of 71 meV the length √(ħ/2mω) is 4.7 Å. The polaron is bound by 269 meV, and its mass is 6.9. With the band's anisotropy, the coupling adds to the polaron's mass, to first order, as α = 4.72 would in a round band. By direction and band, the masses run from about 0.82 to 8.1 or more, so one mass stands for them only roughly. So heavy a carrier, with so short a length, may really be a small polaron, which this model doesn't describe. The band is no ellipsoid, and by a rough estimate its warping could change the polaron's mass by over a fifth. So the polaron's mass counts as no value.", "Each band within 0.12 eV of an edge is calculated out to 0.4 Å⁻¹ from it, and interpolated smoothly between the calculated directions. The conductivity mass is from the carriers' mean squared speed in those bands, by Boltzmann's weights. Their kT is set to two fifths of the phonons' energy, so that a parabolic band's current would be carried at that energy.", "For the coupling and the range of masses, a band is taken as a parabola in each direction, which understates α and the polaron's mass where it flattens further out. Where it doesn't reach the phonons' energy, the parabola is fitted where it comes nearest to that, and is rough. In the coupling, a split-off band counts by its Boltzmann factor at 300 K, or is left out if it's over 0.04 eV away and flat in some direction. A polaron's mass is the conductivity mass times the factor that Feynman's whole solution gives for the ellipsoid that best fits its band."]}, "run_times": {"this_property": ["r²SCAN DFPT Γ-point phonons, permittivity and Born charges with their ground state (14 atoms, 96 k-points, further k-points of its own for the field's response): 98 s on 16 vCPUs (Intel Xeon).", "r²SCAN single point with band energies, 2 runs (14 atoms, 60 k-points, bands at 393 k-points): 23 to 40 s each on 16 vCPUs (Intel Xeon).", "r²SCAN single point with band energies, 5 runs (14 atoms, 60 k-points): from 13 s (bands at 1 k-point) to 23 s (bands at 30 k-points) on 4 vCPUs (Intel Xeon), summing to 82 s.", "r²SCAN single point with band energies (14 atoms, 60 k-points, bands at 30 k-points): 14 s on 4 vCPUs (Intel Xeon).", "Together these used 49 vCPU-minutes."]}}